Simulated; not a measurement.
{"formula": "MnSe", "space_group": "F-43m", "property": "magnetic ordering temperature, exchange couplings and magnons", "method": {"name": "r²SCAN linear response, with a classical Monte Carlo", "program": "The DFT code and UppASD 6.0.2", "known_error": "On insulators it came within a fifth of the measured ordering temperature for 10 of 16 in our first test, but within a quarter for only 3 of 11 in a second, where it gave 0.5 to 5 times the measured one."}, "notes": ["The spins are turned slightly, with all the electrons free to relax, and the energy is mapped on E = −Σ J e·e over pairs of unit vectors, so a positive J favours parallel spins.", "The response is on a k-mesh of 125 points, with 92 empty bands and a smearing of 0.05 eV.", "The Curie–Weiss temperature is much rougher than an ordering temperature, and can have the wrong sign where couplings compete.", "A coupling's neighbours are the number of such pairs that an atom of its first site has, on average.", "With the same couplings, quantum spins S would have mean-field and Curie–Weiss temperatures (S + 1)/S times as large as these classical ones.", "For Cr, Mn, Fe and Ni, r²SCAN's couplings are about 1.1 to 1.7 times too strong (judging by Alaei et al., arXiv:2504.15764). Classical spins order too low, which partly hides that in the temperature.", "The remaining notes are on the crystal's structure and ground state.", "r²SCAN can choose the wrong magnetic order, or give one to a crystal that really has none."], "caution": "Some of these results are doubtful; see the notes after them.", "values": {"neel_temperature_K": 94, "mean_field_temperature_K": 249, "curie_weiss_temperature_K": -708, "model_keeps_the_order": true, "magnon_bandwidth_meV": 38, "mean_spins_with_what_they_induce_μB": {"Mn": 4.81}, "chief_couplings": [{"pair": "Mn–Mn", "distance_Å": 4.13, "neighbours": 12, "spins": "67% opposed", "J_meV": -15.6}, {"pair": "Mn–Mn", "distance_Å": 5.84, "neighbours": 6, "spins": "33% opposed", "J_meV": -0.07}, {"pair": "Mn–Mn", "distance_Å": 7.15, "neighbours": 8, "spins": "parallel", "J_meV": 0.31}, {"pair": "Mn–Mn", "distance_Å": 7.15, "neighbours": 16, "spins": "half opposed", "J_meV": 0.18}]}, "measured": ["Measured: Curie-Weiss temperature -444 K (β, zincblende).", "Measured: Néel temperature 110 K (zincblende)."], "structure": {"cell": {"a": 5.841}, "sites": [["Mn", "4a", 0, 0, 0], ["Se", "4c", 0.25, 0.25, 0.25]], "relaxed_in": "r²SCAN", "starting_structure": "a measured one from the Crystallography Open Database"}, "ground_state": {"method": "r²SCAN", "program": "dft", "energy_above_hull_meV_per_atom": 0, "magnetic_order": "antiferromagnetic"}, "notes_on_the_results": {"notes": ["In this calculation it is an insulator.", "All of one atom's couplings add up to: Mn +65.5 meV. In such a sum each counts as positive where it favours this order. The model fades them out between 7 and 14 Å, and each sum is of the faded ones, though the chief couplings are given whole. In the model, parallel spins lie 124 meV per spin above this order, with the structure held.", "In the model this order is stable against every small turn, so no spiral, canting or other order lies lower.", "Couplings that oppose this order cancel 50% of those that favour it. The Monte Carlo's figure is sensitive to errors in that share.", "The magnons are from linear spin-wave theory without anisotropy, and a softer mode lies below the long waves, so no speed is given for them.", "The remaining notes are on the crystal's structure and ground state.", "In its magnetic order, a distortion strains the crystal by up to 0.4%, which is averaged out in the structure that is given.", "Without a U, the gap in r²SCAN of a compound with moments on an open d shell can be several times too narrow."]}, "run_times": {"this_property": ["r²SCAN single point (8 atoms, 75 k-points, spin-polarised, light settings): 9 s on 4 vCPUs (AMD EPYC).", "r²SCAN single point with exchange couplings (8 atoms, 5×5×5 k-mesh, spin-polarised): 1.8 min on 16 vCPUs (AMD EPYC).", "UppASD, classical Heisenberg Monte Carlo temperature scan with the model's ground state and spin waves (4 spins and 448 couplings per cell, supercells of some thousands of spins): 16 s on 16 vCPUs (AMD EPYC).", "Together these used 33 vCPU-minutes."]}}